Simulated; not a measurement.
{"formula": "K6FeBr8", "space_group": "I4/mmm", "property": "electric field gradients and quadrupole couplings", "method": {"name": "r²SCAN+U+rVV10 (U = 2.5 eV on Fe)", "program": "dft", "known_error": "In our tests on 74 crystals, none a known magnet or with a U, 83 quadrupole couplings lay typically 10% from the measured ones, but small ones can be far off, and in four salts with nearly degenerate d orbitals Fe's Mössbauer splittings were mostly 1.6 to 3 times too large."}, "notes": ["The gradients are for atoms at rest. Vzz is the tensor's principal value of largest size. A coupling is the size of eQVzz/h, for the isotope's tabulated quadrupole moment Q (Stone, IAEA, INDC(NDS)-0833, 2021). A site's number counts its element's sites in the structure's order.", "The gradients are those of the magnetic state, whose order, uneven filling of the orbitals or slight distortion can give a site a gradient or an asymmetry that the structure's symmetry forbids. Where it makes a site's atoms differ, the largest is given. An NQR line leaves out the hyperfine field of that order, which would split it.", "The remaining notes are on the crystal's structure and ground state.", "In our tests on five chlorides and bromides, the gap in r²SCAN with a U was up to 1.5 eV too narrow.", "r²SCAN+U+rVV10 can choose the wrong magnetic order, or give one to a crystal that really has none.", "With a U, an order of the d orbitals can distort a crystal far more than it really does."], "caution": "Some of these results are doubtful; see the notes after them.", "values": {"sites": {"K1": {"Vzz_1e21_V_per_m2": 1.29, "asymmetry": 0.52, "isotope": "39K", "quadrupole_coupling_size_MHz": 1.87, "highest_NQR_line_MHz": 0.978}, "K2": {"Vzz_1e21_V_per_m2": 1.24, "asymmetry": 0.62, "isotope": "39K", "quadrupole_coupling_size_MHz": 1.81, "highest_NQR_line_MHz": 0.96}, "Fe": {"Vzz_1e21_V_per_m2": 20.6, "asymmetry": 0.06}, "Br1": {"Vzz_1e21_V_per_m2": -0.2, "asymmetry": 0.97, "Vzz_axis": "at right angles to c", "isotope": "79Br", "quadrupole_coupling_size_MHz": 1.5, "highest_NQR_line_MHz": 0.858}, "Br2": {"Vzz_1e21_V_per_m2": 11.0, "asymmetry": 0.14, "Vzz_axis": "along c (towards a neighbouring Fe)", "isotope": "79Br", "quadrupole_coupling_size_MHz": 82.4, "highest_NQR_line_MHz": 41.4}, "Br3": {"Vzz_1e21_V_per_m2": 12.3, "asymmetry": 0.06, "Vzz_axis": "at right angles to c (towards a neighbouring Fe)", "isotope": "79Br", "quadrupole_coupling_size_MHz": 91.4, "highest_NQR_line_MHz": 45.7}}}, "structure": {"cell": {"a": 9.111, "c": 12.896}, "sites": [["K", "4c", 0, 0.5, 0], ["K", "8f", 0.25, 0.25, 0.25], ["Fe", "2a", 0, 0, 0], ["Br", "4d", 0, 0.5, 0.25], ["Br", "4e", 0, 0, 0.2114], ["Br", "8h", 0.2086, 0.2086, 0]], "relaxed_in": "r²SCAN+U+rVV10 (U = 2.5 eV on Fe)", "starting_structure": "a calculated one, made by putting other elements into a structure from the Materials Project or the Crystallography Open Database and relaxing it with the learned potential PET-OMat"}, "ground_state": {"method": "r²SCAN+U+rVV10", "program": "dft", "energy_above_hull_meV_per_atom": 30, "magnetic_order": "ferromagnetic", "kind_of_order_is_decided_in_this_method": false}, "notes_on_the_results": {"notes": ["By Löwdin's projections, Br1's p orbital along the axis of Vzz holds 1.93 electrons, and the two across it 1.93 each on average; Br2's p orbital along the axis of Vzz holds 1.86 electrons, and the two across it 1.94 each on average; Br3's p orbital along the axis of Vzz holds 1.85 electrons, and the two across it 1.94 each on average. These counts move charge from anions to cations, so they compare only between sites with like neighbours, and to about 0.03 electron. In our tests an imbalance of under 0.2 electron followed the gradient poorly.", "Where the asymmetry is near 1, Vzz's sign and axis say little.", "The remaining notes are on the crystal's structure and ground state.", "The crystal's structure is within 0.1 Å of space group Fm-3m.", "The crystal's relaxation began in space group Fm-3m with 15 atoms in the primitive cell, and didn't keep that symmetry.", "The magnetic order is undecided, since the lowest states are too close to rank with confidence. The spins lie 9.1 Å or more apart and hardly couple, so they would be paramagnetic at all but the lowest temperatures.", "The gap depends on the order: in r²SCAN+U+rVV10 and on the same k-points, another state, with opposed spins and no net moment, has a gap that is 0.05 eV wider.", "The electrons with a U may settle in several states, and this is the lowest that a search found in this cell."]}, "run_times": {"this_property": ["r²SCAN+U+rVV10 single point with electric field gradients (15 atoms, 4×4×4 k-mesh, spin-polarised): 14 s on 16 vCPUs (AMD EPYC).", "r²SCAN+U+rVV10 single point (15 atoms, 4×4×4 k-mesh, spin-polarised): 43 s on 16 vCPUs (Intel Xeon).", "Together these used 15 vCPU-minutes."]}}